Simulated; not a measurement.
{"formula": "La4PtGa12", "space_group": "Im-3m", "property": "relaxed structure and formation energy", "method": {"name": "r²SCAN", "program": "dft", "known_error": "On alloys and other crystals with few anions or none in our tests, it missed measured formation enthalpies by 0.05 eV per atom and volumes by 1.5% on average. Its competing phases and elements may have used any of our builds. Put on one zero, their energies agreed within 0.13 meV per atom in nine of ten, but about one magnetic run in fifty ended in another state."}, "notes": ["A learned potential took the relaxation's first steps, and DFT finished it. No distortion of lower symmetry was looked for, except any that an order of spins or orbitals brings, so the crystal may be unstable against one.", "The values with spin–orbit coupling rest on a further run, with no atom moved. All the others leave it out.", "The hull is built from a list of measured and predicted phases of these elements, in the same method. Most of those were relaxed by a learned potential and then loosely by DFT, which in a few left the potential's cell as it was.", "In our tests the cohesive energies of 22 transition metals missed by 0.4 eV per atom on average, and a compound carries its elements' errors in proportion.", "The states at the Fermi level are averaged over about 0.1 eV.", "A label such as Ga1 counts that element's sites, in the structure's order.", "The formation energy is relative to double hcp La, fcc Pt and α-Ga.", "Our list of phases has no other structure of this formula, so none was compared."], "structure": {"cell": {"a": 8.882}, "sites": [["La", "8c", 0.25, 0.25, 0.25], ["Pt", "2a", 0, 0, 0], ["Ga", "12d", 0.25, 0, 0.5], ["Ga", "12e", 0.2983, 0, 0]], "relaxed_in": "r²SCAN", "before_relaxation": {"source": "a calculated one from the Alexandria database", "space_group": "Im-3m", "cell": {"a": 8.918}, "sites": [["La", "8c", 0.25, 0.25, 0.25], ["Pt", "2a", 0, 0, 0], ["Ga", "12d", 0.25, 0, 0.5], ["Ga", "12e", 0.297, 0, 0]]}}, "values": {"formation_energy_eV_per_atom": -0.658, "energy_above_hull_meV_per_atom": 101, "cohesive_energy_eV_per_atom": 3.92, "band_gap_eV": 0.0, "states_at_fermi_level_per_eV_per_atom": 0.25, "unenhanced_sommerfeld_coefficient_mJ_per_K2_per_mol_of_atoms": 0.58, "density_g_per_cm3": 7.52, "volume_Å3_per_atom": 20.61, "magnetic_order": "none", "formation_energy_with_spin_orbit_eV_per_atom": -0.655, "band_gap_with_spin_orbit_eV": 0.0, "states_at_fermi_level_with_spin_orbit_per_eV_per_atom": 0.25, "dimensions_of_bonding": 3, "is_polar": false, "nearest_neighbours_Å": {"Pt–Ga": 2.65, "Ga–Ga": 2.85, "La–Ga": 3.14}, "neighbours": {"La": "12 Ga (6 at 3.14 and 6 at 3.17 Å) [cuboctahedron]", "Pt": "6 Ga at 2.65 Å [octahedron]", "Ga1": "8 Ga (4 at 2.85 and 4 at 3.14 Å) and 4 La at 3.14 Å [cuboctahedron]", "Ga2": "1 Pt at 2.65 Å, 4 Ga at 2.85 Å and 4 La at 3.17 Å"}, "shortest_distances_of_other_pairs_Å": {"La–Pt": 3.85}, "lowest_mixture_of_other_formulas": [{"formula": "La3Ga8", "space_group": "Immm", "share_of_atoms": 0.485, "formation_energy_eV_per_atom": -0.727, "structure_is_from": "Alexandria"}, {"formula": "La2PtGa7", "space_group": "P4mm", "share_of_atoms": 0.441, "formation_energy_eV_per_atom": -0.766, "structure_is_by_analogy": true}, {"formula": "LaPtGa3", "space_group": "Cmcm", "share_of_atoms": 0.073, "formation_energy_eV_per_atom": -0.922, "structure_is_by_analogy": true}], "energy_above_that_mixture_meV_per_atom": 101}, "notes_on_the_results": {"notes": ["The relaxed crystal is itself among the listed phases, one built by analogy with a form of Tb₄PtGa₁₂.", "No moments survive from a start with parallel spins."]}, "run_times": {"relaxation_and_ground_state": ["The learned potential PET-MAD, first guess at the structure, which DFT may not use (17 atoms): 10 s on 4 vCPUs (AMD EPYC).", "r²SCAN single point, 4 runs (17 atoms): from 11 s (5×5×5 k-mesh, light settings) to 23 s (7×7×7 k-mesh) on 4 vCPUs (Intel Xeon), summing to 63 s.", "r²SCAN relaxation (17 atoms, 5×5×5 k-mesh, 4 steps): 9 s on 16 vCPUs (Intel Xeon).", "r²SCAN single point with band energies (17 atoms, 5×5×5 k-mesh, bands at 47 k-points): 7 s on 16 vCPUs (AMD EPYC).", "r²SCAN single point with density of states (17 atoms, 4×4×4 k-mesh, 8×8×8 k-mesh for the density of states): 23 s on 4 vCPUs (Intel Xeon).", "r²SCAN+SOC single point with density of states (17 atoms, 4×4×4 k-mesh, 8×8×8 k-mesh for the density of states): 30 s on 16 vCPUs (Intel Xeon).", "Together these used 19 vCPU-minutes."]}}